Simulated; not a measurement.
{"formula": "MoCr2Si", "space_group": "Ama2", "property": "magnetocrystalline anisotropy and orbital moments", "method": {"name": "r²SCAN with spin–orbit coupling, in the projected form, by second variation, summed by tetrahedra, without the spins' canting", "program": "dft", "known_error": "On 20 ferromagnetic metals in our tests, given their measured structures and orders, it had the measured easy direction for 16 and the anisotropy constant within a factor of two for 10, but another order can reverse its sign. r²SCAN has no unique form for spins that can tilt. On 60 random magnets with small cells, in the DFT code but with smearing, older PAW data and coarser k-meshes, the spin–orbit part in its multicollinear form, which we trust less, differed from the projected form's by a median of 21%, and had the other sign for 6."}, "notes": ["In the calculated order, spins are opposed in all of the Cr1–Cr1 pairs at 2.32 Å. An element's sites are numbered as they come in the structure. The real crystal's pattern can be another.", "The anisotropy is for 0 K, and includes the dipolar energy. We haven't tested the orbital moments against measurements.", "The remaining notes are on the crystal's structure and ground state.", "r²SCAN puts the magnetic metals Cr, Fe and Co too low in energy beside many of their compounds, so one that has been made can seem unstable, most of all where that element is among its competing phases.", "r²SCAN can give a metal moments that are too large, or that the real one lacks, and can choose the wrong order."], "values": {"anisotropy_constant_MJ_per_m3": 0.029, "anisotropy_energy_meV_per_magnetic_atom": 0.0091, "easy_axis": "c", "hard_axis": "a", "direction_is_clear_of_the_k_point_error": true, "orbital_moments_μB": {"spins along c": {"Cr1": -0.004}, "spins along b": {"Cr1": -0.004}}}, "structure": {"cell": {"a": 4.635, "b": 6.623, "c": 6.627}, "sites": [["Mo", "4b", 0.25, 0.1257, 0], ["Cr", "4a", 0, 0, 0.3732], ["Cr", "4b", 0.25, 0.3722, 0.2474], ["Si", "4b", 0.25, 0.2413, 0.624]], "relaxed_in": "r²SCAN", "starting_structure": "a calculated one from the Open Quantum Materials Database"}, "ground_state": {"method": "r²SCAN", "program": "dft", "energy_above_hull_meV_per_atom": 64, "magnetic_order": "antiferromagnetic"}, "notes_on_the_results": {"notes": ["Spin–orbit coupling is added to the collinear state by second variation. In r²SCAN the spin moments within atomic spheres are Cr1 ±1.84 μB.", "The easiest direction is c. Spins along b cost 0.0091 meV per magnetic atom more, and along a, the hardest, 0.1888. The barrier between the first two is K = 0.029 MJ/m³, to within about 0.007 from the k-points and how they are summed.", "In meV per magnetic atom, the energy along b less that along c is made of +0.0055 from spin–orbit coupling in second variation with smearing, +0.0036 from removing the smearing and +0.0000 from the dipolar fields between the atoms (without a sample's shape). Half the change in each element's spin–orbit energy is Mo +0.0035, Cr +0.0014, Si +0.0001. That splits what two elements cause together equally between them, and would add up to the first part if second order were exact. The shares leave out what removing the smearing adds, so they are at best a rough guide to which element causes the anisotropy.", "Orbital moments are means over a site's atoms, projected on orthogonalised (Löwdin) atomic orbitals, in second variation, and positive where parallel to the atom's spin.", "The dipolar part is summed over the spin density of the run without spin–orbit coupling. It leaves out each atom's field on itself, taking an atom to be all the points that lie nearest to it.", "In its projected form, r²SCAN sees the spin density only along the direction that is being tested, so a tilt of the spins away from that direction has no exchange field. Symmetry lets the spins cant when they lie along some of these directions. The projected form leaves out the energy of that canting, which can exceed the whole anisotropy, and reverse its sign.", "The finest k-mesh has 2,000 points. The directions' energies are summed on it by tetrahedra, which have no smearing but converge more slowly with the k-mesh. The density, the spin and orbital moments and the elements' shares have a Gaussian smearing of 0.1 eV. The PAW data and the cutoff, of 528 eV, are the defaults of the DFT code."]}, "run_times": {"this_property": ["r²SCAN single point (16 atoms, 250 k-points, spin-polarised): 48 s on 8 vCPUs (Intel Xeon).", "NumPy and SciPy, dipolar sum over the spin density: 6 s on 8 vCPUs (Intel Xeon).", "r²SCAN single point with force-theorem magnetic anisotropy, continued from the converged state (16 atoms, 250 k-points, 2,000-point k-mesh for the non-self-consistent bands, spin-polarised): 5.7 min on 8 vCPUs (Intel Xeon).", "Together these used 52 vCPU-minutes."]}}